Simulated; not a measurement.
{"material": "amorphous Ge₄₅Te₃₉Se₁₆", "nominal_atomic_percent": {"Ge": 45.0, "Se": 16.0, "Te": 39.0}, "how_its_cells_were_made": "A learned potential (a NEP) cooled 6 melts of about 100 atoms (starting temperature 1200 K) at 0.7 to 2.1 K/ps, under 0.3 GPa, and another, PET-MAD, annealed them. VASP, in r²SCAN+rVV10 without spin, then relaxed each glass's atoms and volume at 0 K. The melts were cooled under a load, which was chosen to bring six trial glasses near their measured densities. So fast a quench leaves more disorder than a real glass has, and the composition may really crystallise or unmix.", "remarks": ["Some of these results are doubtful; see the notes after them."], "cells": 5, "density": {"method": "The volume that VASP's r²SCAN+rVV10 gave after the learned potential's quench.", "known_error": "It was about 4% under the measured density in 32 chalcogenide glasses and films.", "g_per_cm3": 5.28}, "thermal_conductivity": {"method": "Calculated by the harmonic theory of Allen and Feldman, in r²SCAN+rVV10 without spin, by our plane-wave PAW DFT code. That relaxed each cell's atoms again at its volume, to 0.003 eV/Å, and found its force constants by perturbation theory, at 300 eV and Γ. They were interpolated to 4×4×4 wavevectors, with the long-ranged forces of the Born charges. Those forces are left out in cells 1, 2, 4 and 5, and the levels there are smeared by 0.05 eV. A mode's diffusivity sums its couplings to the others by the heat flux, and we gave that sum's delta function a Gaussian's standard deviation of 0.33 to 0.35 meV, which is four spacings of the lower half of the modes. The modes have Bose–Einstein statistics, and the structure is frozen at every temperature. Anharmonicity, the long free paths of sound waves, any electrons' heat and a film's interfaces are left out.", "known_error": "It usually reads low, and it failed its check on changes. For about 35 chalcogenide glasses and films at room temperature, it gave a median of about 0.75 of the measured value, and 0.6 to 1.15 for eight in ten. Most bulk selenides read about 0.7, as did Ge₂Sb₂Te₅, the best-measured film, while one laboratory's films and two Te-rich glasses mostly read high. It followed the changes among bulk Ge–Ga–Se glasses, but among like tellurides it did worse than assuming none. Other temperatures are unchecked, and many such glasses soften or crystallise below 600 K.", "numerical_tests": "In tests on about ten chalcogenide cells, another k-point moved the value at 300 K by up to 4%, and the recommended 500 eV by about 1% at most. Leaving out the Born charges' forces lowered it by 2 to 6%. VASP's force constants, with our own sum, gave 7% more in one cell. Twice the atoms moved GeSe₂'s by −1 ± 3%.", "at_300_k_w_per_m_k": 0.162, "its_standard_error_over_the_cells": 0.005, "by_cell_at_300_k_w_per_m_k": {"1": 0.169, "2": 0.176, "3": 0.159, "4": 0.154, "5": 0.152}, "thermal_diffusivity_at_300_k_mm2_per_s": 0.121, "by_temperature_w_per_m_k": {"100 K": 0.149, "150 K": 0.157, "200 K": 0.16, "250 K": 0.161, "300 K": 0.162, "400 K": 0.163, "500 K": 0.163, "600 K": 0.163}, "notes_on_the_results": {"cautions": ["Cell 4: Its response to a field was very uneven, or off by over 10% by the program's estimate, so it was run again without the field."]}}, "minimum_thermal_conductivity": {"method": "Cahill and Pohl's formula, for comparison, with the speeds of sound from Voigt's averages of VASP's r²SCAN+rVV10 elastic constants. For those a learned potential proposed how the ions follow a strain.", "known_error": "It reads high. For about 35 chalcogenides, the value at 300 K was a median 1.3 times the measured one, and 1.1 to 2.1 for eight in ten. Such cells' Young's moduli average about 14% under the measured ones, so the speeds are probably a little low.", "longitudinal_and_transverse_speeds_km_per_s": [2.56, 1.43], "at_300_k_w_per_m_k": 0.31, "at_high_temperature_w_per_m_k": 0.31}, "thermodynamics": {"method": "Our harmonic sums over the same r²SCAN+rVV10 modes of our DFT code, at constant volume.", "known_error": "They weren't checked against measurements. They leave out anharmonicity, expansion, the glass transition and the configurational entropy.", "heat_capacity_j_per_g_k": {"100 K": 0.199, "150 K": 0.229, "200 K": 0.242, "250 K": 0.249, "300 K": 0.253, "400 K": 0.257, "500 K": 0.259, "600 K": 0.26}, "vibrational_entropy_at_300_k_j_per_k_and_mole_of_atoms": 44.1, "zero_point_energy_mev_per_atom": 22.5}, "vibrations": {"method": "Our sums over the same harmonic r²SCAN+rVV10 modes and Allen–Feldman diffusivities of our DFT code, with the cells pooled. A participation ratio is 1 where all atoms share a mode's energy equally.", "known_error": "They weren't checked against measurements. In four cells of various glasses, VASP's wavenumbers agreed within about 5 cm⁻¹ (root mean square). So small a cell describes the lowest band poorly, and overstates a localised mode's participation ratio.", "columns": ["per cent of the modes", "their mean diffusivity in mm²/s", "per cent of the conductivity at 300 K", "their mean participation ratio at Γ", "per cent of the infrared intensity at Γ, by the Born charges of cell 3"], "by_wavenumber_per_cm": {"0 to 20": [1.9, 0.581, 9.3, 0.32, 0.4], "20 to 40": [8.8, 0.308, 23.3, 0.43, 2.4], "40 to 60": [13.2, 0.219, 24.6, 0.46, 3.4], "60 to 80": [14.0, 0.164, 19.5, 0.47, 4.4], "80 to 100": [10.8, 0.11, 10.1, 0.4, 7.3], "100 to 120": [6.3, 0.061, 3.2, 0.26, 6.4], "120 to 140": [6.4, 0.044, 2.3, 0.22, 8.6], "140 to 160": [7.3, 0.038, 2.3, 0.18, 15.6], "160 to 180": [7.3, 0.033, 2.0, 0.18, 11.6], "180 to 200": [6.2, 0.026, 1.3, 0.14, 9.9], "200 to 220": [6.3, 0.025, 1.3, 0.13, 11.5], "220 to 240": [5.4, 0.019, 0.8, 0.1, 8.5], "240 to 260": [3.3, 0.009, 0.2, 0.07, 4.6], "260 to 280": [2.1, 0.006, 0.1, 0.05, 3.7], "280 to 300": [0.7, 0.001, 0.0, 0.03, 1.8]}}, "notes_on_the_results": {"remarks": ["2 of the 6 melts showed Bragg peaks at first, and ended amorphous only when cooled again, faster.", "1 of the 6 melts ended with crystallites or stacked layers, and is left out."]}, "run_times": ["r²SCAN+rVV10 relaxation, perturbation theory and Allen–Feldman sums in our DFT code, 4 runs (100 atoms): 831 to 1,051 s each on 16 vCPUs (AMD EPYC).", "r²SCAN+rVV10 relaxation, perturbation theory with a field and Allen–Feldman sums in our DFT code, 2 runs (100 atoms): 1,104 to 1,151 s each on 16 vCPUs (AMD EPYC)."]}